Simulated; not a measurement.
{"formula": "V3Sn", "space_group": "Pm-3n", "property": "relaxed structure and formation energy", "method": {"name": "r²SCAN", "program": "dft", "known_error": "On magnetic metals in our tests, it missed measured formation enthalpies by 0.08 eV per atom and volumes by 2% on average."}, "notes": ["A learned potential took the relaxation's first steps, and DFT finished it. No distortion of lower symmetry was looked for, except any that an order of spins or orbitals brings, so the crystal may be unstable against one.", "The hull is built from a list of measured and predicted phases of these elements, in the same method. Most of those were relaxed by a learned potential and then loosely by DFT, which in a few left the potential's cell as it was.", "In our tests the cohesive energies of 22 transition metals missed by 0.4 eV per atom on average, and a compound carries its elements' errors in proportion.", "The formation energy is relative to bcc V and grey Sn.", "r²SCAN puts grey tin, the reference for Sn, about 0.1 eV per atom too far below white tin, the metal (against the real difference in Mehl et al., arXiv:2010.07168). So a metal's formation energy can be about 0.1 eV too high for each Sn atom, as our fit to measured intermetallics also finds, with a wide scatter. That changes its energy above the hull only where elemental Sn is a competing phase.", "r²SCAN can give a metal moments that are too large, or that the real one lacks, and can choose the wrong order.", "r²SCAN's large moments on V made several metals' volumes over 5% too large in our tests."], "caution": "Some of these results are doubtful; see the notes after them.", "values": {"formation_energy_eV_per_atom": -0.147, "energy_above_hull_meV_per_atom": 0, "cohesive_energy_eV_per_atom": 4.47, "band_gap_eV": 0.0, "states_at_fermi_level_per_eV_per_atom": 0.18, "unenhanced_sommerfeld_coefficient_mJ_per_K2_per_mol_of_atoms": 0.42, "density_g_per_cm3": 7.1, "volume_Å3_per_atom": 15.88, "magnetic_order": "antiferromagnetic", "kind_of_order_is_decided_in_this_method": true, "net_moment_μB_per_formula_unit": 0.0, "formation_energy_with_spin_orbit_eV_per_atom": -0.147, "band_gap_with_spin_orbit_eV": 0.0, "states_at_fermi_level_with_spin_orbit_per_eV_per_atom": null, "dimensions_of_bonding": 3, "is_polar": false, "nearest_neighbours_Å": {"V–V": 2.51, "V–Sn": 2.81}, "neighbours": {"V": "10 V (2 at 2.51 and 8 at 3.08 Å) and 4 Sn at 2.81 Å", "Sn": "12 V at 2.81 Å [icosahedron]"}, "lowest_mixture_of_other_formulas": [{"formula": "V2Sn", "space_group": "I4/mmm", "share_of_atoms": 0.6, "formation_energy_eV_per_atom": -0.17, "structure_is_from": "OQMD"}, {"formula": "V7Sn", "space_group": "Pmma", "share_of_atoms": 0.4, "formation_energy_eV_per_atom": -0.067, "structure_is_from": "our own calculations"}], "energy_above_that_mixture_meV_per_atom": -18}, "measured": ["Measured at an unlisted temperature: a = 4.970 Å (Kanematsu, Transactions of the Japan Institute of Metals, 1986; COD 1540204). The relaxed volume is 3.5% larger.", "The measured electron–phonon coupling is 0.56, by McMillan's formula from the critical temperature, from the heat capacity (Knapp et al., Physical Review B, 1976).", "The measured superconducting critical temperature is 4.1 K (Oota et al., Japanese Journal of Applied Physics, 1980).", "Measured: formation enthalpy -66.9 kJ/mol (cubic, 298 K).", "Measured: formation enthalpy -66.9 kJ/mol, or -0.173 eV/atom (cubic, 298 K).", "Measured: volume 15.23 Å³/atom (diffraction).", "Measured: volume 15.39 Å³/atom (diffraction).", "Measured: volume 14.99 Å³/atom (diffraction)."], "structure": {"cell": {"a": 5.027}, "sites": [["V", "6c", 0.25, 0, 0.5], ["Sn", "2a", 0, 0, 0]], "relaxed_in": "r²SCAN", "before_relaxation": {"source": "a measured one from the Crystallography Open Database", "space_group": "Pm-3n", "cell": {"a": 4.97}, "sites": [["V", "6c", 0.25, 0, 0.5], ["Sn", "2a", 0, 0, 0]]}}, "notes_on_the_results": {"notes": ["The values with spin–orbit coupling rest on a further run, with no atom moved and the spins started along c. All the others leave it out. The states vary steeply with energy near the Fermi level, so their average can be far from the density at that level itself.", "The states at the Fermi level are averaged over about 0.1 eV. Its bands overlap so little that this average may be what gives it most of them, so they and the Sommerfeld coefficient are only rough.", "Another structure of this formula, one from the Materials Project in space group Cmcm, lies 52 meV per atom above the crystal.", "The relaxed crystal is itself among the listed phases, one from the Materials Project, and the Materials Project or the COD lists a sample in its space group.", "In its magnetic order, a distortion strains the crystal by up to 0.3% and shifts atoms by up to 0.04 Å, which is averaged out in the structure that is given.", "Any gap is under 0.05 eV, as the valence and conduction bands touch or nearly do. They are at most 0.01 eV apart.", "With spin–orbit coupling it has no gap, as the valence and conduction bands touch."]}, "run_times": {"relaxation_and_ground_state": ["r²SCAN single point, 18 runs (8 atoms): from 3 s (500 k-points, light settings) to 3.0 min (500 k-points, spin-polarised, light settings) on 4 vCPUs, summing to 17 min.", "r²SCAN single point, 6 runs (16 atoms, spin-polarised, light settings): from 19 s to 41 s (both of those: 250 k-points) on 16 vCPUs (AMD EPYC), summing to 2.6 min.", "r²SCAN relaxation, 3 runs (8 atoms, 500 k-points, spin-polarised): from 19 s (4 steps) to 3.1 min (8 steps) on 16 vCPUs (AMD EPYC), summing to 3.9 min.", "r²SCAN relaxation, with its SCF unconverged (8 atoms, 500 k-points, spin-polarised): 2.4 min on 16 vCPUs (Intel Xeon).", "r²SCAN single point with band energies, 3 runs (8 atoms, 686 k-points, spin-polarised): from 29 s (bands at 43 k-points) to 77 s (bands at 667 k-points) on 16 vCPUs (AMD EPYC), summing to 2.4 min.", "r²SCAN single point with density of states (8 atoms, 128 k-points, 1,024-point k-mesh for the density of states, spin-polarised): 13 s on 16 vCPUs (AMD EPYC).", "r²SCAN+SOC single point with density of states (8 atoms, 128 k-points, 1,024-point k-mesh for the density of states): 2.8 min on 16 vCPUs (AMD EPYC).", "r²SCAN+SOC single point with band energies (8 atoms, 128 k-points, bands at 12 k-points): 4.2 min on 4 vCPUs (AMD EPYC).", "Together these used 5.3 vCPU-hours."]}}